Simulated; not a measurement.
{"formula": "FeNbO4", "space_group": "P2/c", "property": "magnetocrystalline anisotropy and orbital moments", "method": {"name": "r²SCAN with spin–orbit coupling, in the projected form, by second variation", "program": "dft", "known_error": "On insulators with first-row d³ or high-spin d⁵ ions in our tests, it missed the measured anisotropy by up to 0.35 meV per magnetic atom. On eight of those in the DFT code, second variation missed by up to 0.13 meV, which was half of that crystal's measured value, and gave the wrong sign for one with a tiny anisotropy. r²SCAN has no unique form for spins that can tilt. On 60 random magnets with small cells, in the DFT code but with older PAW data and coarser k-meshes, the spin–orbit part in its multicollinear form, which we trust less, differed from the projected form's by a median of 21%, and had the other sign for 6. In the projected form, second variation came within 10% of self-consistent runs for 56 of the 58 of those that had both."}, "notes": ["The anisotropy is for 0 K, and includes the dipolar energy. We haven't tested the orbital moments against measurements.", "An element's sites are numbered as they come in the structure.", "The remaining notes are on the crystal's structure and ground state.", "In our tests on oxides, the gap in r²SCAN with a U missed measured ones by 0.5 eV on average, and was about as often too wide as too narrow.", "r²SCAN+U can choose the wrong magnetic order, or give one to a crystal that really has none."], "values": {"anisotropy_constant_MJ_per_m3": 0.13, "anisotropy_energy_meV_per_magnetic_atom": 0.052, "easy_axis": "[−0.28 0 1]", "hard_axis": "[401]", "direction_is_clear_of_the_known_error": false, "orbital_moments_μB": {"spins along [−0.28 0 1]": {"Fe": 0.015}, "spins along b": {"Fe": 0.015}}}, "structure": {"cell": {"a": 4.667, "b": 5.631, "c": 4.994, "beta": 90.55}, "sites": [["Fe", "2e", 0, 0.1695, 0.25], ["Nb", "2f", 0.5, 0.684, 0.25], ["O", "4g", 0.2315, 0.1153, 0.917], ["O", "4g", 0.275, 0.3873, 0.4237]], "relaxed_in": "r²SCAN+U (U = 2.5 eV on Fe)", "starting_structure": "a measured one from the Crystallography Open Database"}, "measured": ["The measured direction of the moments is in the plane of the 4.6 Å and 5.0 Å axes, at 75 ± 15° to the 4.6 Å axis, by neutron diffraction, on a powder (Ehrenberg et al., Journal of Magnetism and Magnetic Materials, 2000).", "A measured direction is that of the real order, which may not be the calculated one, and can change with temperature."], "ground_state": {"method": "r²SCAN+U", "program": "dft", "energy_above_hull_meV_per_atom": 0, "magnetic_order": "antiferromagnetic"}, "notes_on_the_results": {"notes": ["In the calculated order, spins are parallel out to 4.48 Å, and opposed in all of the Fe–Fe pairs at 4.67 Å and in none at 4.99 Å. The real crystal's pattern can be another.", "Spin–orbit coupling is added to the collinear state by second variation. In r²SCAN the spin moments within atomic spheres are Fe ±3.90, O1 ±0.15, O2 ±0.10 μB. This calculation leaves out the U, so its moments and gap differ from the ground state's. Without spin–orbit coupling, and on a rough k-mesh, the gap is about 1.8 eV.", "The easiest direction comes out as [−0.28 0 1]. Spins along b cost 0.052 meV per magnetic atom more, and along [401], the hardest, 0.247. The barrier between the first two is K = 0.128 MJ/m³. In our tests on insulators semilocal functionals have missed by as much as this K, so which direction is easiest is in some doubt.", "In meV per magnetic atom, the energy along b less that along [−0.28 0 1] is made of +0.0380 from spin–orbit coupling in second variation and +0.0144 from the dipolar fields between the atoms (without a sample's shape). Half the change in each element's spin–orbit energy is Fe +0.0439, Nb −0.0019, O −0.0031. That splits what two elements cause together equally between them, and would add up to the first part if second order were exact.", "Orbital moments are means over a site's atoms, projected on orthogonalised (Löwdin) atomic orbitals, in second variation, and positive where parallel to the atom's spin.", "The dipolar part is summed over the spin density of the run without spin–orbit coupling. It leaves out each atom's field on itself, taking an atom to be all the points that lie nearest to it. With touching spheres as the atoms, it would be +0.0119 meV per magnetic atom, in place of +0.0144.", "In its projected form, r²SCAN sees the spin density only along the direction that is being tested, so a tilt of the spins away from that direction has no exchange field.", "The finest k-mesh has 320 points, with a smearing of 0.05 eV. The directions are compared by their free energies at that smearing. The PAW data and the cutoff, of 594 eV, are the defaults of the DFT code."]}, "run_times": {"this_property": ["r²SCAN single point (24 atoms, 40 k-points, spin-polarised): 22 s on 4 vCPUs (Intel Xeon).", "NumPy and SciPy, dipolar sum over the spin density: 16 s on 4 vCPUs (Intel Xeon).", "r²SCAN single point with force-theorem magnetic anisotropy, continued from the converged state, 2 runs (24 atoms, 40 k-points, spin-polarised): 72 s and 4.0 min (320-point k-mesh for the non-self-consistent bands) on 4 vCPUs (Intel Xeon).", "Together these used 24 vCPU-minutes."]}}